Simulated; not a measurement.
{"formula": "CsNO3", "space_group": "P3_1", "property": "relaxed structure and ground state", "method": {"name": "r²SCAN+rVV10", "program": "dft", "in_general": "The crystal is relaxed with density functional theory in a plane-wave PAW code, using r²SCAN+rVV10, with spin. That is r²SCAN, a meta-GGA functional, with the nonlocal rVV10 term for dispersion forces. DFT starts from a learned potential's guess (PET-MAD or PET-OMat) where that lies near the starting structure, and from the starting structure too where the guess goes far. A few collinear magnetic orders are tried wherever a moment survives, and the relaxation keeps the starting symmetry unless such an order lowers it. All this is at 0 K, for perfectly ordered crystals, without zero-point energy, spin–orbit coupling or a Hubbard U."}, "structure": {"cell": {"a": 10.722, "c": 7.597}, "sites": [["Cs", "3a", 0.0983, 0.2207, 0], ["Cs", "3a", 0.1096, 0.555, 0.35], ["Cs", "3a", 0.4454, 0.23, 0.3727], ["N", "3a", 0.0968, 0.899, 0.1343], ["N", "3a", 0.1369, 0.5993, 0.8243], ["N", "3a", 0.4682, 0.2272, 0.9054], ["O", "3a", 0.0101, 0.2337, 0.4277], ["O", "3a", 0.0693, 0.8173, 0.2634], ["O", "3a", 0.0761, 0.4674, 0.797], ["O", "3a", 0.1026, 0.6501, 0.9521], ["O", "3a", 0.11, 0.1046, 0.3756], ["O", "3a", 0.2355, 0.6849, 0.7218], ["O", "3a", 0.4226, 0.3106, 0.9449], ["O", "3a", 0.4229, 0.148, 0.773], ["O", "3a", 0.5623, 0.2232, 0.0012]], "relaxed_in": "r²SCAN+rVV10", "starting_structure": "a calculated one from the Materials Project", "before_relaxation": {"space_group": "P3_1", "cell": {"a": 10.846, "c": 7.681}, "sites": [["Cs", "3a", 0.099, 0.2217, 0], ["Cs", "3a", 0.1089, 0.5537, 0.3512], ["Cs", "3a", 0.4451, 0.2305, 0.3765], ["N", "3a", 0.0977, 0.8997, 0.1348], ["N", "3a", 0.136, 0.5983, 0.8257], ["N", "3a", 0.4677, 0.2278, 0.9083], ["O", "3a", 0.0091, 0.2324, 0.4275], ["O", "3a", 0.0718, 0.8179, 0.2624], ["O", "3a", 0.0745, 0.4668, 0.8003], ["O", "3a", 0.103, 0.6503, 0.9523], ["O", "3a", 0.1097, 0.1049, 0.3781], ["O", "3a", 0.2337, 0.6821, 0.7225], ["O", "3a", 0.4222, 0.3107, 0.9466], ["O", "3a", 0.4229, 0.1486, 0.7768], ["O", "3a", 0.561, 0.224, 0.0044]]}}, "values": {"volume_Å3_per_atom": 16.81, "density_g_per_cm3": 3.85, "formation_energy_eV_per_atom": -1.139, "cohesive_energy_eV_per_atom": 3.96, "band_gap_eV": 3.99, "least_direct_gap_eV": 4.0, "magnetic_order": "none"}, "notes_on_the_results": {"notes": ["Relaxed CsNO₃: space group P3_1, 45 atoms in the primitive cell, 16.81 Å³ per atom, 3.85 g/cm³", "Neighbours: Cs1 and Cs3 have 12 O at 3.08 to 3.52 Å [more O from 4.12 Å]. Cs2 has 11 O at 3.11 to 3.49 Å [1 more O at 3.68 Å]. N1, N2 and N3 have 3 O at 1.24 to 1.26 Å. O1, O2, O4, O5, O6, O7, O8 and O9 have 1 N at 1.25 to 1.26 Å and 4 Cs at 3.08 to 3.52 Å. O3 has 1 N at 1.24 Å and 3 Cs (1 at 3.11, 1 at 3.17 and 1 at 3.49 Å). The shortest Cs–N distance is 3.53 Å.", "Formation energy: −1.139 eV per atom, from bcc Cs (space group Im-3m), N₂ molecules and O₂ molecules.", "Magnetism: no moments survive from a start with parallel spins.", "Band gap (r²SCAN+rVV10): 3.99 eV, indirect, from Γ to L. The least direct gap is 4.00 eV, at L."]}, "run_times": {"this_calculation": ["The learned potential PET-MAD, first guess at the structure, which DFT may not use (45 atoms): 22 s on 4 vCPUs (Intel Xeon).", "r²SCAN+rVV10 single point, 2 runs (45 atoms): 10 s (12 k-points, spin-polarised) and 24 s (48 k-points) on 16 vCPUs (AMD EPYC).", "r²SCAN+rVV10 relaxation (45 atoms, 12 k-points, 6 steps): 26 s on 16 vCPUs (AMD EPYC).", "r²SCAN+rVV10 single point with band energies, 2 runs (45 atoms, 12 k-points): 12 s (bands at 13 k-points) and 39 s (bands at 16 k-points) on 16 vCPUs.", "Together these used 31 vCPU-minutes."]}}